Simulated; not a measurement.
{"formula": "GdAlO3", "space_group": "Pnma", "property": "the electronic and static permittivities, Born charges and optical vibrations at Γ", "method": {"name": "a repeat of the dielectric response, starting from the crystal as relaxed in r²SCAN", "program": "VASP 6.6.1", "run_in": "PBEsol", "the_first_calculation_was_run_in": "PBEsol", "as_run": ["VASP calculated the response to a field by perturbation theory, and the vibrations at Γ from displacements in PBEsol, for the crystal as our DFT code relaxed it, in its magnetic order."], "by_quantity": ["birefringence: PBEsol, of the electrons alone, at long wavelengths, on the crystal relaxed again in that; in size", "electronic permittivity, static permittivity: PBEsol, on the crystal relaxed again in that", "refractive index: PBEsol, of the electrons alone, at long wavelengths, on the crystal relaxed again in that"], "the_first_calculation_in_general": "Perturbation theory gives the electronic permittivity and Born charges, without dispersion corrections. Where it can't take the ground state's functional, the crystal is relaxed in another. Harmonic vibrations give the ions' part. Against measurements, r²SCAN's electronic permittivity was typically 5% off (HSE06's 2%), at worst 31% high or 66% low, and the top frequency 3%. Across 120 crystals, r²SCAN's static permittivity was typically 4% off below 20, and 21% above. Our DFT code gives the electrons' response and force constants. A repeat uses VASP. Our own scripts take slopes where VASP gives only forces or Berry phases, impose symmetry and sum rules, find the modes, and apply Gonze and Lee's formulas.", "caveats": ["VASP's response to a field is on a fixed k-mesh, and unlike our DFT code's has no test of its own error."]}, "notes": ["VASP's response to a field is on a fixed k-mesh, and unlike our DFT code's has no test of its own error."], "structure": {"cell": {"a": 5.307, "b": 7.444, "c": 5.247}, "sites": [["Gd", "4c", 0.0397, 0.25, 0.491], ["Al", "4a", 0, 0, 0], ["O", "4c", 0.4849, 0.25, 0.5742], ["O", "8d", 0.2147, 0.5394, 0.7152]], "relaxed_in": "r²SCAN", "starting_structure": "a measured one from the Crystallography Open Database"}, "values": {"electronic_permittivity": 4.58, "static_permittivity": 19.8, "refractive_index": 2.14, "birefringence": 0.034, "lowest_optical_vibration_at_Γ_in_cm⁻¹": 95, "highest_vibration_at_Γ_without_the_longitudinal_shift_in_cm⁻¹": 725, "highest_vibration_at_Γ_with_the_longitudinal_shift_in_cm⁻¹": 726}, "notes_on_the_results": {"notes": ["VASP calculated the response to a field by perturbation theory, and the vibrations at Γ from displacements in PBEsol, for the crystal as our DFT code relaxed it, in its magnetic order.", "Electronic permittivity ε∞, with the ions held: 4.58 along a, 4.50 along b and 4.65 along c, with a mean of 4.58. Well below the gap and above the vibrations, the mean gives a refractive index of 2.140, and the birefringence is 0.034.", "Born charges in e, as means over directions: Gd +4.11, Al +2.96, O1 −2.37 (principal values −2.67, −2.33 and −2.10), O2 −2.35.", "Static permittivity, with the ions free and the cell held: 19.9 along a, 19.0 along b and 20.3 along c, with a mean of 19.8. Of the 15.2 that the ions add to the mean, 3.34 comes from the vibration at 203 cm⁻¹ (kinetic energy 51% O, 31% Gd and 18% Al), 3.21 from that at 199 cm⁻¹ (54% O, 30% Gd and 16% Al) and 3.11 from that at 205 cm⁻¹ (48% O, 33% Gd and 18% Al). The lowest vibration that adds 0.1 or more is at 127 cm⁻¹ (90% Gd), and adds 0.26. The polar vibrations' mean frequency, weighted by what each adds and taken over inverse squares, is 232 cm⁻¹.", "Optical vibrations at Γ, without the longitudinal shift, run from 95 to 725 cm⁻¹, and number 57. The lowest one's kinetic energy is 95% Gd, and the highest one's 100% O. With the field that a long polar wave brings, the highest frequency in any direction is 726 cm⁻¹, and that vibration's kinetic energy is 65% O and 33% Al."]}, "run_times": {"this_calculation": ["VASP, PBEsol DFPT permittivity and Born charges with their ground state (20 atoms, 120 k-points, spin-polarised): 2.3 h on 16 vCPUs (AMD EPYC).", "VASP, PBEsol forces in one displaced cell for Γ phonons, 17 runs (20 atoms, 54 k-points, spin-polarised): 2.9 to 7.3 min each on 16 vCPUs, summing to 86 min.", "Together these used 60 vCPU-hours."]}}